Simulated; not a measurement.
{"formula": "PbZnF6", "space_group": "R-3", "property": "band gap", "method": {"name": "HSE06, without phonons or spin–orbit coupling, but for the values that name the coupling", "program": "dft", "known_error": "In our tests on ten ionic halides to which it gave 4 to 6 eV, HSE06 was 1.1 to 2.6 eV narrower than the measured band gap."}, "notes": ["The change that spin–orbit coupling makes to the gap is from HSE06 made self-consistent with it."], "structure": {"cell": {"a": 5.173, "c": 14.321}, "sites": [["Pb", "3a", 0, 0, 0], ["Zn", "3b", 0, 0, 0.5], ["F", "18f", 0.0073, 0.3621, 0.2488]], "relaxed_in": "r²SCAN", "starting_structure": "a measured one from the Crystallography Open Database"}, "values": {"band_gap_eV": 4.09, "gap_type": "direct", "valence_top_at": "Γ", "conduction_bottom_at": "Γ", "least_direct_gap_eV": 4.09, "band_gap_with_spin_orbit_eV": 4.1, "least_direct_gap_with_spin_orbit_eV": 4.1}, "ground_state": {"method": "r²SCAN", "program": "dft", "energy_above_hull_meV_per_atom": 0, "band_gap_eV": 2.55, "band_gap_with_spin_orbit_eV": 2.56, "magnetic_order": "none"}, "run_times": {"this_property": ["HSE06 single point with band energies (8 atoms, 98 k-points, bands at 2 k-points): 11 s on 16 vCPUs (AMD EPYC).", "HSE06 single point (8 atoms, 50 k-points): 9 s on 16 vCPUs (AMD EPYC).", "HSE06+SOC single point (8 atoms, 50 k-points): 18 s on 16 vCPUs (AMD EPYC).", "Together these used 10 vCPU-minutes."]}}